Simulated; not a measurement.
{"formula": "Mn3Ni2Si", "space_group": "Fd-3m", "property": "magnetic ground state among collinear orders", "method": {"name": "r²SCAN", "program": "dft", "known_error": "On metals of V to Ni other than oxides and halides in our tests, it told rightly whether a magnet has a net moment or is an antiferromagnet in 82 of 96, made strong magnets' net moments 14% too large on average, and gave moments to 13 of 22 that have no magnetic order. Its competing phases and elements may have used one too. Put on one zero, their energies agreed within 0.13 meV per atom in nine of ten, but about one magnetic run in fifty ended in another state."}, "notes": ["The moments are spins alone, and a site's is that within a sphere whose radius is about 0.4 of its atom's shortest bond.", "The polarisation is averaged over about 0.1 eV.", "Moments that are too large can reverse the polarisation's sign, as they do in iron.", "In our tests r²SCAN made most magnetic metals' net moments too large, a few by over half. A weak moment can be several times too large, and even a large one may not be real.", "r²SCAN's large moments on Mn made several metals' volumes over 5% too large in our tests."], "caution": "Some of these results are doubtful; see the notes after them.", "values": {"magnetic_order": "ferrimagnetic", "kind_of_order_is_decided_in_this_method": false, "net_moment_μB_per_formula_unit": 4.21, "magnetisation_T": 0.65, "site_moments_μB": {"Mn": [3.75, -3.72], "Ni": 0.22}, "spin_polarisation_at_fermi_level_percent": 15, "list_of_orders": [{"order": "parallel spins", "energy_meV_per_magnetic_atom": 0}, {"order": "the ground state's order (spins opposed in 2/3 of the Mn–Mn pairs at 2.83 Å and 2/3 at 2.87 Å)", "energy_meV_per_magnetic_atom": 6.1}, {"order": "spins opposed in 1/4 of the Mn–Mn pairs at 2.83 Å and half at 2.87 Å", "energy_meV_per_magnetic_atom": 28}, {"order": "spins opposed in 1/4 of the Mn–Mn pairs at 2.83 Å and none at 2.87 Å", "energy_meV_per_magnetic_atom": 31}, {"order": "spins opposed in all of the Mn–Mn pairs at 2.83 Å and none at 2.87 Å", "energy_meV_per_magnetic_atom": 115}]}, "structure": {"origin_choice": 2, "cell": {"a": 10.677}, "sites": [["Mn", "48f", 0.4353, 0.125, 0.125], ["Ni", "32e", 0.209, 0.209, 0.209], ["Si", "16c", 0, 0, 0]], "relaxed_in": "r²SCAN", "starting_structure": "a calculated one from the Materials Project"}, "ground_state": {"method": "r²SCAN", "program": "dft", "energy_above_hull_meV_per_atom": 0}, "notes_on_the_results": {"notes": ["By their coarse meshes of k-points, the list's energies can be several meV off.", "The magnetic order is undecided, since the lowest states are too close to rank with confidence. One of them has a net moment of 12.0 μB per formula unit, and the values are for another. Spins are opposed in 2/3 of the Mn–Mn pairs at 2.82 Å and in 2/3 at 2.86 Å.", "This is the lowest state found from 11 collinear starts. The list's distances and energies, per Mn, are from rougher runs with fewer k-points, on the structure relaxed from parallel spins. With the two compared states relaxed and with the full k-points, this state lies 0.9 meV per Mn below parallel spins. The list leaves out further states, from +39 up.", "In its magnetic order, a distortion strains the crystal by up to 0.6% and shifts atoms by up to 0.06 Å, which is averaged out in the structure that is given."]}}